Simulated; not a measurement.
{"material": "amorphous MgSrO₂ on GaN", "family": "amorphous insulators on GaN and silicon carbide", "design": {"channel": "GaN", "host": "Sr", "guest": "Mg", "share": 0.5, "nitrogen": 0}, "what": "one periodic stack of amorphous MgSrO₂ and GaN(0001), with two interfaces", "formula": "Ga120Mg30Sr30H18N120O69", "method": "Quenched from the melt with the learned potential PET-MAD, and partly relaxed in r²SCAN with the channel's inner planes held. The barriers use this stack's line-up, HSE06 edges for the channel, and dielectric-dependent PBE0 edges for the vibrating glass. The channel is two mirrored halves, whose backs are capped with hydrogen and face each other across a gap.", "check_against_measurements": {"summary": "Barriers for holes were compared with 18 photoemission values from three groups, mostly of simple oxides on GaN. A change of insulator within one group's values was 0.63 eV off, against 1.03 eV for predicting no change, but among the metal oxides alone it was hardly better than predicting no change. Barriers for electrons failed the same check (1.6 eV off, no better than no change), and oxynitrides, the interface's own dipole and the other properties are unchecked.", "properties": {"barrier for holes": {"bar": "missed, with an error in a change of 0.63 eV, where 0.5 was allowed and predicting no change gives 1.03", "least_change_taken_as_resolved": "0.65 eV"}}, "failed": {"barrier for electrons": "an error in a change of 1.63 eV, against a bar of 0.50 and 1.60 for predicting no change"}}, "known_limit": "Against 12 measured cases on GaN and SiC, ten of this method's conduction edges were within about 0.8 eV, as often high as low. MgO's was about 3 eV too low, and that of an oxide of Al and Ti 1.5 eV too high. So a change in the barrier for electrons between insulators was no better than predicting none.", "caveats": ["By our own rule, a cell is partly crystallised if its cations' strongest Bragg peak is over half a perfect crystal's. Glassy ones have 0.15 to 0.4 of it, and some lie between.", "The hybrid's gaps of these glasses can miss those of real films by about 2 eV either way. Silica's is 9.9 eV against a measured 8.9 (Afanas'ev and Stesmans, 2000), and MgO's barriers on GaN are 2.3 eV for holes and 0.1 for electrons, against a measured 1.2 and 2.8 (Supardan and colleagues, 2019)."], "against_photoemission": "This very pair wasn't compared. In the check's MgO on GaN, the insulator's conduction edge over the channel's valence edge is 2.91 eV below one group's measured value, and the barrier for holes is 1.12 eV above one group's measured value. This design may miss by another amount.", "quench_ps": 13.8, "partly_crystallised": false, "strongest_bragg_peak_of_the_cations": 0.151, "barriers_ev": {"electrons": 2.002, "holes": -0.235}, "r2scan_gap_at_one_k_point_ev": 1.041, "largest_force_left_ev_angstrom": 0.649, "structure_from_learned_potential": {"lattice_angstrom": [[9.567, 5.524, 0.0], [-9.567, 5.524, 0.0], [0.0, 0.0, 50.908]], "sites_fractional": [["Ga", 0.0006, 0.5051, 0.552], ["Ga", 0.1722, 0.838, 0.5543], ["Ga", 0.9979, 0.9994, 0.5544], ["Ga", 0.1647, 0.334, 0.5415], ["Ga", 0.3297, 0.6653, 0.5513], ["Ga", 0.3337, 0.1767, 0.5531], ["Ga", 0.4995, 0.5043, 0.5536], ["Ga", 0.6688, 0.8398, 0.5539], ["Ga", 0.5014, 0.9996, 0.5423], ["Ga", 0.662, 0.3289, 0.5535], ["Ga", 0.8339, 0.6684, 0.545], ["Ga", 0.8388, 0.1678, 0.5512], ["N", 0.1657, 0.6711, 0.5386], ["N", 0.3351, 0.0073, 0.5392], ["N", 0.1639, 0.1646, 0.5383], ["N", 0.3345, 0.5016, 0.5375], ["N", 0.4983, 0.83, 0.538], ["N", 0.5019, 0.3382, 0.5394], ["N", 0.6669, 0.6713, 0.5394], ["N", 0.8356, 0.0003, 0.5386], ["N", 0.6702, 0.1682, 0.5381], ["N", 0.8285, 0.4969, 0.539], ["N", 0.0046, 0.8354, 0.5395], ["N", 0.0, 0.3399, 0.537], ["Ga", 0.1663, 0.6675, 0.5007], ["Ga", 0.3308, 0.0006, 0.4999], ["Ga", 0.1661, 0.1634, 0.4995], ["Ga", 0.3361, 0.5025, 0.4991], ["Ga", 0.5002, 0.8305, 0.4994], ["Ga", 0.5005, 0.3342, 0.5012], ["Ga", 0.665, 0.6673, 0.5003], ["Ga", 0.8338, 0.9995, 0.5008], ["Ga", 0.6695, 0.1696, 0.4994], ["Ga", 0.8326, 0.4981, 0.5], ["Ga", 0.0026, 0.8354, 0.5003], ["Ga", 0.9978, 0.3343, 0.4988], ["N", 0.0, 0.5, 0.4876], ["N", 0.1667, 0.8333, 0.4876], ["N", 0.0, 0.0, 0.4876], ["N", 0.1667, 0.3333, 0.4876], ["N", 0.3333, 0.6667, 0.4876], ["N", 0.3333, 0.1667, 0.4876], ["N", 0.5, 0.5, 0.4876], ["N", 0.6667, 0.8333, 0.4876], ["N", 0.5, 0.0, 0.4876], ["N", 0.6667, 0.3333, 0.4876], ["N", 0.8333, 0.6667, 0.4876], ["N", 0.8333, 0.1667, 0.4876], ["Ga", 0.0, 0.5, 0.4491], ["Ga", 0.1667, 0.8333, 0.4491], ["Ga", 0.0, 0.0, 0.4491], ["Ga", 0.1667, 0.3333, 0.4491], ["Ga", 0.3333, 0.6667, 0.4491], ["Ga", 0.3333, 0.1667, 0.4491], ["Ga", 0.5, 0.5, 0.4491], ["Ga", 0.6667, 0.8333, 0.4491], ["Ga", 0.5, 0.0, 0.4491], ["Ga", 0.6667, 0.3333, 0.4491], ["Ga", 0.8333, 0.6667, 0.4491], ["Ga", 0.8333, 0.1667, 0.4491], ["N", 0.1667, 0.6667, 0.4365], ["N", 0.3333, 1.0, 0.4365], ["N", 0.1667, 0.1667, 0.4365], ["N", 0.3333, 0.5, 0.4365], ["N", 0.5, 0.8333, 0.4365], ["N", 0.5, 0.3333, 0.4365], ["N", 0.6667, 0.6667, 0.4365], ["N", 0.8333, 1.0, 0.4365], ["N", 0.6667, 0.1667, 0.4365], ["N", 0.8333, 0.5, 0.4365], ["N", 0.0, 0.8333, 0.4365], ["N", 1.0, 0.3333, 0.4365], ["Ga", 0.1667, 0.6667, 0.3981], ["Ga", 0.3333, 1.0, 0.3981], ["Ga", 0.1667, 0.1667, 0.3981], ["Ga", 0.3333, 0.5, 0.3981], ["Ga", 0.5, 0.8333, 0.3981], ["Ga", 0.5, 0.3333, 0.3981], ["Ga", 0.6667, 0.6667, 0.3981], ["Ga", 0.8333, 1.0, 0.3981], ["Ga", 0.6667, 0.1667, 0.3981], ["Ga", 0.8333, 0.5, 0.3981], ["Ga", 0.0, 0.8333, 0.3981], ["Ga", 1.0, 0.3333, 0.3981], ["N", 0.0, 0.5, 0.3855], ["N", 0.1667, 0.8333, 0.3855], ["N", 0.0, 0.0, 0.3855], ["N", 0.1667, 0.3333, 0.3855], ["N", 0.3333, 0.6667, 0.3855], ["N", 0.3333, 0.1667, 0.3855], ["N", 0.5, 0.5, 0.3855], ["N", 0.6667, 0.8333, 0.3855], ["N", 0.5, 0.0, 0.3855], ["N", 0.6667, 0.3333, 0.3855], ["N", 0.8333, 0.6667, 0.3855], ["N", 0.8333, 0.1667, 0.3855], ["Ga", 0.0, 0.5, 0.3471], ["Ga", 0.1667, 0.8333, 0.3471], ["Ga", 0.0, 0.0, 0.3471], ["Ga", 0.1667, 0.3333, 0.3471], ["Ga", 0.3333, 0.6667, 0.3471], ["Ga", 0.3333, 0.1667, 0.3471], ["Ga", 0.5, 0.5, 0.3471], ["Ga", 0.6667, 0.8333, 0.3471], ["Ga", 0.5, 0.0, 0.3471], ["Ga", 0.6667, 0.3333, 0.3471], ["Ga", 0.8333, 0.6667, 0.3471], ["Ga", 0.8333, 0.1667, 0.3471], ["N", 0.1667, 0.6667, 0.3345], ["N", 0.3333, 1.0, 0.3345], ["N", 0.1667, 0.1667, 0.3345], ["N", 0.3333, 0.5, 0.3345], ["N", 0.5, 0.8333, 0.3345], ["N", 0.5, 0.3333, 0.3345], ["N", 0.6667, 0.6667, 0.3345], ["N", 0.8333, 1.0, 0.3345], ["N", 0.6667, 0.1667, 0.3345], ["N", 0.8333, 0.5, 0.3345], ["N", 0.0, 0.8333, 0.3345], ["N", 1.0, 0.3333, 0.3345], ["H", 0.3333, 1.0, 0.3145], ["H", 0.1667, 0.1667, 0.3145], ["H", 0.3333, 0.5, 0.3145], ["H", 0.5, 0.8333, 0.3145], ["H", 0.6667, 0.6667, 0.3145], ["H", 0.6667, 0.1667, 0.3145], ["H", 0.8333, 0.5, 0.3145], ["H", 0.0, 0.8333, 0.3145], ["H", 1.0, 0.3333, 0.3145], ["Ga", 0.9936, 0.4962, 0.0067], ["Ga", 0.1651, 0.8345, 0.9975], ["Ga", 0.9944, 0.9987, 0.9982], ["Ga", 0.1633, 0.3319, 0.9982], ["Ga", 0.3311, 0.6647, 0.0069], ["Ga", 0.3249, 0.1624, 0.0017], ["Ga", 0.495, 0.4937, 0.9989], ["Ga", 0.6661, 0.8312, 0.0077], ["Ga", 0.4996, 0.9982, 0.9987], ["Ga", 0.6566, 0.3258, 0.9977], ["Ga", 0.8373, 0.6735, 0.9983], ["Ga", 0.8241, 0.1646, 0.9968], ["N", 0.1632, 0.6653, 0.0124], ["N", 0.3308, 0.9951, 0.0126], ["N", 0.1576, 0.1656, 0.0129], ["N", 0.3303, 0.4975, 0.0126], ["N", 0.4981, 0.8305, 0.0139], ["N", 0.4949, 0.3302, 0.0132], ["N", 0.6655, 0.6629, 0.0123], ["N", 0.8295, 0.0015, 0.0126], ["N", 0.662, 0.1653, 0.0123], ["N", 0.8278, 0.5, 0.0114], ["N", 0.0007, 0.8352, 0.0121], ["N", 0.9954, 0.3299, 0.012], ["Ga", 0.1659, 0.6685, 0.0523], ["Ga", 0.3333, 0.9996, 0.0506], ["Ga", 0.1655, 0.1662, 0.0508], ["Ga", 0.3331, 0.4971, 0.0515], ["Ga", 0.5002, 0.8354, 0.0529], ["Ga", 0.4996, 0.3323, 0.0509], ["Ga", 0.6666, 0.6639, 0.0515], ["Ga", 0.836, 0.0031, 0.0514], ["Ga", 0.6664, 0.167, 0.0503], ["Ga", 0.8297, 0.4994, 0.0511], ["Ga", 0.0006, 0.8344, 0.0503], ["Ga", 0.9995, 0.3304, 0.0511], ["N", 0.0, 0.5, 0.0636], ["N", 0.1667, 0.8333, 0.0636], ["N", 0.0, 0.0, 0.0636], ["N", 0.1667, 0.3333, 0.0636], ["N", 0.3333, 0.6667, 0.0636], ["N", 0.3333, 0.1667, 0.0636], ["N", 0.5, 0.5, 0.0636], ["N", 0.6667, 0.8333, 0.0636], ["N", 0.5, 0.0, 0.0636], ["N", 0.6667, 0.3333, 0.0636], ["N", 0.8333, 0.6667, 0.0636], ["N", 0.8333, 0.1667, 0.0636], ["Ga", 0.0, 0.5, 0.102], ["Ga", 0.1667, 0.8333, 0.102], ["Ga", 0.0, 0.0, 0.102], ["Ga", 0.1667, 0.3333, 0.102], ["Ga", 0.3333, 0.6667, 0.102], ["Ga", 0.3333, 0.1667, 0.102], ["Ga", 0.5, 0.5, 0.102], ["Ga", 0.6667, 0.8333, 0.102], ["Ga", 0.5, 0.0, 0.102], ["Ga", 0.6667, 0.3333, 0.102], ["Ga", 0.8333, 0.6667, 0.102], ["Ga", 0.8333, 0.1667, 0.102], ["N", 0.1667, 0.6667, 0.1146], ["N", 0.3333, 1.0, 0.1146], ["N", 0.1667, 0.1667, 0.1146], ["N", 0.3333, 0.5, 0.1146], ["N", 0.5, 0.8333, 0.1146], ["N", 0.5, 0.3333, 0.1146], ["N", 0.6667, 0.6667, 0.1146], ["N", 0.8333, 1.0, 0.1146], ["N", 0.6667, 0.1667, 0.1146], ["N", 0.8333, 0.5, 0.1146], ["N", 0.0, 0.8333, 0.1146], ["N", 1.0, 0.3333, 0.1146], ["Ga", 0.1667, 0.6667, 0.1531], ["Ga", 0.3333, 1.0, 0.1531], ["Ga", 0.1667, 0.1667, 0.1531], ["Ga", 0.3333, 0.5, 0.1531], ["Ga", 0.5, 0.8333, 0.1531], ["Ga", 0.5, 0.3333, 0.1531], ["Ga", 0.6667, 0.6667, 0.1531], ["Ga", 0.8333, 1.0, 0.1531], ["Ga", 0.6667, 0.1667, 0.1531], ["Ga", 0.8333, 0.5, 0.1531], ["Ga", 0.0, 0.8333, 0.1531], ["Ga", 1.0, 0.3333, 0.1531], ["N", 0.0, 0.5, 0.1656], ["N", 0.1667, 0.8333, 0.1656], ["N", 0.0, 0.0, 0.1656], ["N", 0.1667, 0.3333, 0.1656], ["N", 0.3333, 0.6667, 0.1656], ["N", 0.3333, 0.1667, 0.1656], ["N", 0.5, 0.5, 0.1656], ["N", 0.6667, 0.8333, 0.1656], ["N", 0.5, 0.0, 0.1656], ["N", 0.6667, 0.3333, 0.1656], ["N", 0.8333, 0.6667, 0.1656], ["N", 0.8333, 0.1667, 0.1656], ["Ga", 0.0, 0.5, 0.2041], ["Ga", 0.1667, 0.8333, 0.2041], ["Ga", 0.0, 0.0, 0.2041], ["Ga", 0.1667, 0.3333, 0.2041], ["Ga", 0.3333, 0.6667, 0.2041], ["Ga", 0.3333, 0.1667, 0.2041], ["Ga", 0.5, 0.5, 0.2041], ["Ga", 0.6667, 0.8333, 0.2041], ["Ga", 0.5, 0.0, 0.2041], ["Ga", 0.6667, 0.3333, 0.2041], ["Ga", 0.8333, 0.6667, 0.2041], ["Ga", 0.8333, 0.1667, 0.2041], ["N", 0.1667, 0.6667, 0.2166], ["N", 0.3333, 1.0, 0.2166], ["N", 0.1667, 0.1667, 0.2166], ["N", 0.3333, 0.5, 0.2166], ["N", 0.5, 0.8333, 0.2166], ["N", 0.5, 0.3333, 0.2166], ["N", 0.6667, 0.6667, 0.2166], ["N", 0.8333, 1.0, 0.2166], ["N", 0.6667, 0.1667, 0.2166], ["N", 0.8333, 0.5, 0.2166], ["N", 0.0, 0.8333, 0.2166], ["N", 1.0, 0.3333, 0.2166], ["H", 0.3333, 1.0, 0.2367], ["H", 0.1667, 0.1667, 0.2367], ["H", 0.3333, 0.5, 0.2367], ["H", 0.5, 0.8333, 0.2367], ["H", 0.6667, 0.6667, 0.2367], ["H", 0.6667, 0.1667, 0.2367], ["H", 0.8333, 0.5, 0.2367], ["H", 0.0, 0.8333, 0.2367], ["H", 1.0, 0.3333, 0.2367], ["O", 0.0786, 0.229, 0.8505], ["O", 0.8892, 0.1449, 0.9028], ["Sr", 0.4836, 0.8519, 0.8603], ["Mg", 0.5405, 0.0023, 0.7895], ["Sr", 0.2383, 0.0342, 0.8938], ["Mg", 0.8241, 0.6538, 0.8372], ["Mg", 0.5258, 0.5327, 0.8048], ["O", 0.7358, 0.0024, 0.8477], ["O", 0.568, 0.6679, 0.7771], ["Sr", 0.4865, 0.7181, 0.6186], ["Sr", 0.6885, 0.7651, 0.7386], ["Mg", 0.354, 0.0169, 0.8189], ["O", 0.8968, 0.8542, 0.8336], ["Mg", 0.8914, 0.1051, 0.761], ["O", 0.6565, 0.2971, 0.5889], ["Sr", 0.2156, 0.401, 0.6069], ["O", 0.1321, 0.3725, 0.6806], ["Mg", 0.1622, 0.6641, 0.6022], ["Mg", 0.8044, 0.3181, 0.7352], ["O", 0.6039, 0.2116, 0.7358], ["O", 0.4512, 0.0114, 0.6963], ["O", 0.8054, 0.3149, 0.8606], ["O", 0.3882, 0.4753, 0.6438], ["O", 0.4096, 0.9051, 0.7579], ["O", 0.4179, 0.3254, 0.7069], ["Mg", 0.0815, 0.8839, 0.8304], ["O", 0.8437, 0.6881, 0.9621], ["O", 0.4241, 0.1293, 0.9231], ["O", 0.7546, 0.5591, 0.8693], ["O", 0.3893, 0.3486, 0.7907], ["Sr", 0.048, 0.9085, 0.7153], ["O", 0.9038, 0.5109, 0.9256], ["Mg", 0.9839, 0.2368, 0.6577], ["O", 0.2397, 0.6859, 0.862], ["Mg", 0.3431, 0.9934, 0.951], ["Mg", 0.237, 0.9282, 0.7618], ["O", 0.2988, 0.1427, 0.9664], ["O", 0.1995, 0.2161, 0.9131], ["Sr", 0.3605, 0.6777, 0.78], ["Sr", 0.2699, 0.3047, 0.7478], ["O", 0.5422, 0.1588, 0.8088], ["O", 0.193, 0.6182, 0.6372], ["Mg", 0.5483, 0.015, 0.7307], ["Mg", 0.9504, 0.6244, 0.7173], ["O", 0.9067, 0.2203, 0.7302], ["Mg", 0.1982, 0.7078, 0.8266], ["O", 0.9744, 0.999, 0.9629], ["O", 0.0923, 0.1852, 0.633], ["O", 0.8139, 0.1688, 0.9622], ["Mg", 0.4537, 0.2855, 0.9454], ["Sr", 0.6686, 0.9787, 0.932], ["Mg", 0.0812, 0.254, 0.8886], ["Sr", 0.6708, 0.1967, 0.6653], ["O", 0.9907, 0.5123, 0.5876], ["O", 0.6842, 0.4187, 0.6542], ["O", 0.0182, 0.8418, 0.9128], ["Sr", 0.3428, 0.4682, 0.9251], ["O", 0.6392, 0.3357, 0.9626], ["O", 0.3069, 0.6395, 0.5861], ["Sr", 0.9847, 0.3472, 0.9352], ["Sr", 0.2719, 0.2519, 0.6675], ["Sr", 0.9522, 0.5296, 0.66], ["O", 0.329, 0.1871, 0.5885], ["O", 0.1899, 0.4953, 0.7423], ["Mg", 0.2769, 0.5461, 0.6636], ["O", 0.9093, 0.4424, 0.7057], ["O", 0.5332, 0.9572, 0.6412], ["Sr", 0.9911, 0.5563, 0.8778], ["Sr", 0.8397, 0.0306, 0.6163], ["O", 0.905, 0.9764, 0.7364], ["Mg", 0.8316, 0.0511, 0.709], ["Sr", 0.6637, 0.2792, 0.9124], ["Sr", 0.6195, 0.3385, 0.8448], ["Mg", 0.0527, 0.3885, 0.7133], ["O", 0.7252, 0.0304, 0.7835], ["O", 0.7988, 0.6627, 0.7146], ["O", 0.1571, 0.4482, 0.8979], ["O", 0.2583, 0.0762, 0.7379], ["O", 0.8761, 0.2009, 0.5852], ["O", 0.484, 0.5176, 0.5883], ["Mg", 0.1667, 0.0767, 0.6124], ["Sr", 0.8831, 0.946, 0.8752], ["O", 0.486, 0.957, 0.9645], ["Sr", 0.5989, 0.331, 0.7762], ["O", 0.0825, 0.7513, 0.7456], ["O", 0.8687, 0.4034, 0.7696], ["O", 0.8187, 0.0695, 0.6715], ["O", 0.7036, 0.5228, 0.81], ["Mg", 0.5573, 0.9023, 0.6796], ["O", 0.8807, 0.3065, 0.6382], ["O", 0.3038, 0.0811, 0.6392], ["Sr", 0.9556, 0.6311, 0.7858], ["O", 0.3934, 0.8605, 0.8147], ["O", 0.2491, 0.0375, 0.8472], ["O", 0.4969, 0.4872, 0.9638], ["O", 0.0919, 0.7382, 0.6892], ["O", 0.5883, 0.0401, 0.8937], ["Mg", 0.6836, 0.5196, 0.9492], ["O", 0.1429, 0.5472, 0.8029], ["O", 0.0447, 0.2356, 0.7832], ["O", 0.211, 0.8506, 0.5894], ["O", 0.3991, 0.7154, 0.6812], ["O", 0.4912, 0.6313, 0.8342], ["O", 0.1819, 0.9433, 0.797], ["O", 0.0029, 0.9893, 0.5893], ["Mg", 0.0098, 0.7019, 0.9385], ["Sr", 0.2517, 0.4883, 0.8493], ["Sr", 0.528, 0.3804, 0.6173], ["Mg", 0.6863, 0.6128, 0.8975], ["Mg", 0.0563, 0.4141, 0.7728], ["Sr", 0.4385, 0.0439, 0.6053], ["O", 0.7219, 0.7898, 0.9132], ["Mg", 0.4282, 0.1604, 0.7166], ["Sr", 0.7008, 0.8423, 0.8122], ["Sr", 0.1789, 0.1745, 0.8126], ["Sr", 0.6098, 0.5156, 0.6864], ["Sr", 0.2713, 0.7317, 0.719], ["Sr", 0.8716, 0.2176, 0.8202], ["O", 0.1676, 0.3391, 0.9626], ["O", 0.5661, 0.445, 0.9172], ["O", 0.1695, 0.8177, 0.9622], ["Mg", 0.7616, 0.1358, 0.8749], ["Mg", 0.8845, 0.8498, 0.937], ["O", 0.6346, 0.9199, 0.7151], ["Mg", 0.8434, 0.336, 0.6027], ["Mg", 0.1424, 0.1562, 0.9488], ["O", 0.6573, 0.863, 0.5882], ["O", 0.0148, 0.6862, 0.8327], ["Sr", 0.2864, 0.8675, 0.6599]]}, "structure_after_r2scan": {"lattice_angstrom": [[9.567, 5.524, 0.0], [-9.567, 5.524, 0.0], [0.0, 0.0, 50.908]], "sites_fractional": [["Ga", 0.001, 0.5037, 0.5526], ["Ga", 0.1757, 0.8372, 0.5538], ["Ga", 0.9989, 0.9982, 0.5549], ["Ga", 0.1686, 0.3347, 0.5433], ["Ga", 0.3288, 0.6597, 0.5515], ["Ga", 0.3347, 0.1756, 0.5534], ["Ga", 0.5081, 0.5072, 0.5534], ["Ga", 0.6679, 0.8394, 0.5538], ["Ga", 0.5029, 0.9976, 0.5434], ["Ga", 0.6624, 0.3273, 0.5538], ["Ga", 0.8345, 0.6682, 0.5458], ["Ga", 0.8414, 0.1678, 0.5525], ["N", 0.166, 0.6682, 0.5386], ["N", 0.3375, 0.0073, 0.539], ["N", 0.1647, 0.1642, 0.5386], ["N", 0.3395, 0.4996, 0.5376], ["N", 0.4957, 0.8268, 0.5379], ["N", 0.5035, 0.3374, 0.5394], ["N", 0.6715, 0.6755, 0.5384], ["N", 0.8371, 0.0012, 0.539], ["N", 0.6721, 0.1667, 0.5385], ["N", 0.8295, 0.4966, 0.5394], ["N", 0.0065, 0.8346, 0.5398], ["N", 0.003, 0.3398, 0.5377], ["Ga", 0.1663, 0.667, 0.5009], ["Ga", 0.3317, 0.0009, 0.5002], ["Ga", 0.166, 0.1638, 0.5001], ["Ga", 0.3363, 0.5018, 0.4996], ["Ga", 0.4997, 0.8303, 0.4996], ["Ga", 0.5006, 0.3342, 0.5014], ["Ga", 0.666, 0.6681, 0.5002], ["Ga", 0.834, 0.9998, 0.5013], ["Ga", 0.6696, 0.169, 0.4999], ["Ga", 0.8326, 0.4981, 0.5004], ["Ga", 0.0024, 0.8352, 0.5007], ["Ga", 0.9986, 0.3344, 0.4996], ["N", 0.0, 0.5, 0.4876], ["N", 0.1667, 0.8333, 0.4876], ["N", 0.0, 0.0, 0.4876], ["N", 0.1667, 0.3333, 0.4876], ["N", 0.3333, 0.6667, 0.4876], ["N", 0.3333, 0.1667, 0.4876], ["N", 0.5, 0.5, 0.4876], ["N", 0.6667, 0.8333, 0.4876], ["N", 0.5, 0.0, 0.4876], ["N", 0.6667, 0.3333, 0.4876], ["N", 0.8333, 0.6667, 0.4876], ["N", 0.8333, 0.1667, 0.4876], ["Ga", 0.0, 0.5, 0.4491], ["Ga", 0.1667, 0.8333, 0.4491], ["Ga", 0.0, 0.0, 0.4491], ["Ga", 0.1667, 0.3333, 0.4491], ["Ga", 0.3333, 0.6667, 0.4491], ["Ga", 0.3333, 0.1667, 0.4491], ["Ga", 0.5, 0.5, 0.4491], ["Ga", 0.6667, 0.8333, 0.4491], ["Ga", 0.5, 0.0, 0.4491], ["Ga", 0.6667, 0.3333, 0.4491], ["Ga", 0.8333, 0.6667, 0.4491], ["Ga", 0.8333, 0.1667, 0.4491], ["N", 0.1667, 0.6667, 0.4365], ["N", 0.3333, 1.0, 0.4365], ["N", 0.1667, 0.1667, 0.4365], ["N", 0.3333, 0.5, 0.4365], ["N", 0.5, 0.8333, 0.4365], ["N", 0.5, 0.3333, 0.4365], ["N", 0.6667, 0.6667, 0.4365], ["N", 0.8333, 1.0, 0.4365], ["N", 0.6667, 0.1667, 0.4365], ["N", 0.8333, 0.5, 0.4365], ["N", 0.0, 0.8333, 0.4365], ["N", 1.0, 0.3333, 0.4365], ["Ga", 0.1667, 0.6667, 0.3981], ["Ga", 0.3333, 1.0, 0.3981], ["Ga", 0.1667, 0.1667, 0.3981], ["Ga", 0.3333, 0.5, 0.3981], ["Ga", 0.5, 0.8333, 0.3981], ["Ga", 0.5, 0.3333, 0.3981], ["Ga", 0.6667, 0.6667, 0.3981], ["Ga", 0.8333, 1.0, 0.3981], ["Ga", 0.6667, 0.1667, 0.3981], ["Ga", 0.8333, 0.5, 0.3981], ["Ga", 0.0, 0.8333, 0.3981], ["Ga", 1.0, 0.3333, 0.3981], ["N", 0.0, 0.5, 0.3855], ["N", 0.1667, 0.8333, 0.3855], ["N", 0.0, 0.0, 0.3855], ["N", 0.1667, 0.3333, 0.3855], ["N", 0.3333, 0.6667, 0.3855], ["N", 0.3333, 0.1667, 0.3855], ["N", 0.5, 0.5, 0.3855], ["N", 0.6667, 0.8333, 0.3855], ["N", 0.5, 0.0, 0.3855], ["N", 0.6667, 0.3333, 0.3855], ["N", 0.8333, 0.6667, 0.3855], ["N", 0.8333, 0.1667, 0.3855], ["Ga", 0.0, 0.5, 0.3471], ["Ga", 0.1667, 0.8333, 0.3471], ["Ga", 0.0, 0.0, 0.3471], ["Ga", 0.1667, 0.3333, 0.3471], ["Ga", 0.3333, 0.6667, 0.3471], ["Ga", 0.3333, 0.1667, 0.3471], ["Ga", 0.5, 0.5, 0.3471], ["Ga", 0.6667, 0.8333, 0.3471], ["Ga", 0.5, 0.0, 0.3471], ["Ga", 0.6667, 0.3333, 0.3471], ["Ga", 0.8333, 0.6667, 0.3471], ["Ga", 0.8333, 0.1667, 0.3471], ["N", 0.1667, 0.6667, 0.3345], ["N", 0.3333, 1.0, 0.3345], ["N", 0.1667, 0.1667, 0.3345], ["N", 0.3333, 0.5, 0.3345], ["N", 0.5, 0.8333, 0.3345], ["N", 0.5, 0.3333, 0.3345], ["N", 0.6667, 0.6667, 0.3345], ["N", 0.8333, 1.0, 0.3345], ["N", 0.6667, 0.1667, 0.3345], ["N", 0.8333, 0.5, 0.3345], ["N", 0.0, 0.8333, 0.3345], ["N", 1.0, 0.3333, 0.3345], ["H", 0.3333, 1.0, 0.3145], ["H", 0.1667, 0.1667, 0.3145], ["H", 0.3333, 0.5, 0.3145], ["H", 0.5, 0.8333, 0.3145], ["H", 0.6667, 0.6667, 0.3145], ["H", 0.6667, 0.1667, 0.3145], ["H", 0.8333, 0.5, 0.3145], ["H", 0.0, 0.8333, 0.3145], ["H", 1.0, 0.3333, 0.3145], ["Ga", 0.9942, 0.4966, 0.0053], ["Ga", 0.1664, 0.835, 0.9978], ["Ga", 0.9931, 0.9984, 0.9983], ["Ga", 0.1651, 0.3315, 0.9986], ["Ga", 0.3322, 0.6659, 0.0057], ["Ga", 0.327, 0.164, 0.0001], ["Ga", 0.4969, 0.503, 0.9988], ["Ga", 0.6651, 0.8295, 0.0064], ["Ga", 0.5005, 0.9982, 0.9988], ["Ga", 0.6536, 0.3323, 0.9959], ["Ga", 0.8379, 0.6716, 0.9977], ["Ga", 0.8231, 0.1685, 0.9966], ["N", 0.1636, 0.6652, 0.0127], ["N", 0.3325, 0.9972, 0.0125], ["N", 0.1589, 0.1639, 0.0126], ["N", 0.3289, 0.4984, 0.0131], ["N", 0.4987, 0.8305, 0.0141], ["N", 0.4922, 0.3349, 0.0124], ["N", 0.6706, 0.6657, 0.0131], ["N", 0.8277, 0.0027, 0.0121], ["N", 0.6605, 0.1705, 0.0117], ["N", 0.828, 0.4992, 0.0112], ["N", 0.0008, 0.8351, 0.0119], ["N", 0.9963, 0.3305, 0.0119], ["Ga", 0.1659, 0.6681, 0.0519], ["Ga", 0.3334, 0.0001, 0.0503], ["Ga", 0.166, 0.1659, 0.0504], ["Ga", 0.3329, 0.4976, 0.0513], ["Ga", 0.5002, 0.835, 0.0525], ["Ga", 0.499, 0.3328, 0.0502], ["Ga", 0.6674, 0.6647, 0.0514], ["Ga", 0.8351, 0.0028, 0.0509], ["Ga", 0.6659, 0.168, 0.0497], ["Ga", 0.8297, 0.4993, 0.0505], ["Ga", 0.0003, 0.8341, 0.05], ["Ga", 0.9996, 0.331, 0.0507], ["N", 0.0, 0.5, 0.0636], ["N", 0.1667, 0.8333, 0.0636], ["N", 0.0, 0.0, 0.0636], ["N", 0.1667, 0.3333, 0.0636], ["N", 0.3333, 0.6667, 0.0636], ["N", 0.3333, 0.1667, 0.0636], ["N", 0.5, 0.5, 0.0636], ["N", 0.6667, 0.8333, 0.0636], ["N", 0.5, 0.0, 0.0636], ["N", 0.6667, 0.3333, 0.0636], ["N", 0.8333, 0.6667, 0.0636], ["N", 0.8333, 0.1667, 0.0636], ["Ga", 0.0, 0.5, 0.102], ["Ga", 0.1667, 0.8333, 0.102], ["Ga", 0.0, 0.0, 0.102], ["Ga", 0.1667, 0.3333, 0.102], ["Ga", 0.3333, 0.6667, 0.102], ["Ga", 0.3333, 0.1667, 0.102], ["Ga", 0.5, 0.5, 0.102], ["Ga", 0.6667, 0.8333, 0.102], ["Ga", 0.5, 0.0, 0.102], ["Ga", 0.6667, 0.3333, 0.102], ["Ga", 0.8333, 0.6667, 0.102], ["Ga", 0.8333, 0.1667, 0.102], ["N", 0.1667, 0.6667, 0.1146], ["N", 0.3333, 1.0, 0.1146], ["N", 0.1667, 0.1667, 0.1146], ["N", 0.3333, 0.5, 0.1146], ["N", 0.5, 0.8333, 0.1146], ["N", 0.5, 0.3333, 0.1146], ["N", 0.6667, 0.6667, 0.1146], ["N", 0.8333, 1.0, 0.1146], ["N", 0.6667, 0.1667, 0.1146], ["N", 0.8333, 0.5, 0.1146], ["N", 0.0, 0.8333, 0.1146], ["N", 1.0, 0.3333, 0.1146], ["Ga", 0.1667, 0.6667, 0.1531], ["Ga", 0.3333, 1.0, 0.1531], ["Ga", 0.1667, 0.1667, 0.1531], ["Ga", 0.3333, 0.5, 0.1531], ["Ga", 0.5, 0.8333, 0.1531], ["Ga", 0.5, 0.3333, 0.1531], ["Ga", 0.6667, 0.6667, 0.1531], ["Ga", 0.8333, 1.0, 0.1531], ["Ga", 0.6667, 0.1667, 0.1531], ["Ga", 0.8333, 0.5, 0.1531], ["Ga", 0.0, 0.8333, 0.1531], ["Ga", 1.0, 0.3333, 0.1531], ["N", 0.0, 0.5, 0.1656], ["N", 0.1667, 0.8333, 0.1656], ["N", 0.0, 0.0, 0.1656], ["N", 0.1667, 0.3333, 0.1656], ["N", 0.3333, 0.6667, 0.1656], ["N", 0.3333, 0.1667, 0.1656], ["N", 0.5, 0.5, 0.1656], ["N", 0.6667, 0.8333, 0.1656], ["N", 0.5, 0.0, 0.1656], ["N", 0.6667, 0.3333, 0.1656], ["N", 0.8333, 0.6667, 0.1656], ["N", 0.8333, 0.1667, 0.1656], ["Ga", 0.0, 0.5, 0.2041], ["Ga", 0.1667, 0.8333, 0.2041], ["Ga", 0.0, 0.0, 0.2041], ["Ga", 0.1667, 0.3333, 0.2041], ["Ga", 0.3333, 0.6667, 0.2041], ["Ga", 0.3333, 0.1667, 0.2041], ["Ga", 0.5, 0.5, 0.2041], ["Ga", 0.6667, 0.8333, 0.2041], ["Ga", 0.5, 0.0, 0.2041], ["Ga", 0.6667, 0.3333, 0.2041], ["Ga", 0.8333, 0.6667, 0.2041], ["Ga", 0.8333, 0.1667, 0.2041], ["N", 0.1667, 0.6667, 0.2166], ["N", 0.3333, 1.0, 0.2166], ["N", 0.1667, 0.1667, 0.2166], ["N", 0.3333, 0.5, 0.2166], ["N", 0.5, 0.8333, 0.2166], ["N", 0.5, 0.3333, 0.2166], ["N", 0.6667, 0.6667, 0.2166], ["N", 0.8333, 1.0, 0.2166], ["N", 0.6667, 0.1667, 0.2166], ["N", 0.8333, 0.5, 0.2166], ["N", 0.0, 0.8333, 0.2166], ["N", 1.0, 0.3333, 0.2166], ["H", 0.3333, 1.0, 0.2367], ["H", 0.1667, 0.1667, 0.2367], ["H", 0.3333, 0.5, 0.2367], ["H", 0.5, 0.8333, 0.2367], ["H", 0.6667, 0.6667, 0.2367], ["H", 0.6667, 0.1667, 0.2367], ["H", 0.8333, 0.5, 0.2367], ["H", 0.0, 0.8333, 0.2367], ["H", 1.0, 0.3333, 0.2367], ["O", 0.13, 0.2173, 0.8525], ["O", 0.9358, 0.1207, 0.9059], ["Sr", 0.5118, 0.8899, 0.8641], ["Mg", 0.5835, 0.9946, 0.7903], ["Sr", 0.249, 0.0331, 0.8925], ["Mg", 0.8571, 0.6392, 0.8405], ["Mg", 0.5643, 0.5203, 0.8086], ["O", 0.7644, 0.996, 0.8528], ["O", 0.5944, 0.662, 0.7825], ["Sr", 0.4832, 0.6964, 0.6165], ["Sr", 0.7216, 0.7613, 0.7436], ["Mg", 0.3891, 0.0043, 0.8179], ["O", 0.9259, 0.8408, 0.8365], ["Mg", 0.929, 0.1007, 0.7623], ["O", 0.6543, 0.291, 0.589], ["Sr", 0.1415, 0.3806, 0.613], ["O", 0.1438, 0.3697, 0.6804], ["Mg", 0.1665, 0.6634, 0.6021], ["Mg", 0.8319, 0.3115, 0.7362], ["O", 0.6313, 0.207, 0.7365], ["O", 0.4779, 0.0108, 0.6968], ["O", 0.8697, 0.3142, 0.8602], ["O", 0.3791, 0.463, 0.6411], ["O", 0.4419, 0.9036, 0.7595], ["O", 0.4404, 0.3205, 0.7056], ["Mg", 0.1137, 0.8751, 0.8319], ["O", 0.8456, 0.682, 0.9617], ["O", 0.4338, 0.109, 0.9214], ["O", 0.7799, 0.5386, 0.8727], ["O", 0.4297, 0.3424, 0.7917], ["Sr", 0.0783, 0.9047, 0.7168], ["O", 0.9453, 0.5102, 0.927], ["Mg", 0.981, 0.2208, 0.6617], ["O", 0.2883, 0.6863, 0.8647], ["Mg", 0.347, 0.9842, 0.9505], ["Mg", 0.2681, 0.9234, 0.7627], ["O", 0.3004, 0.1348, 0.9651], ["O", 0.2483, 0.2313, 0.9165], ["Sr", 0.389, 0.6729, 0.7793], ["Sr", 0.3018, 0.3012, 0.7498], ["O", 0.5797, 0.147, 0.81], ["O", 0.1957, 0.6133, 0.6371], ["Mg", 0.5716, 0.0094, 0.7311], ["Mg", 0.9772, 0.6188, 0.7197], ["O", 0.9322, 0.2116, 0.731], ["Mg", 0.2381, 0.7008, 0.8292], ["O", 0.9673, 0.9976, 0.963], ["O", 0.0802, 0.1628, 0.6363], ["O", 0.8094, 0.1836, 0.9621], ["Mg", 0.4239, 0.2629, 0.936], ["Sr", 0.685, 0.9774, 0.9345], ["Mg", 0.1211, 0.2454, 0.89], ["Sr", 0.6756, 0.1976, 0.6662], ["O", 0.99, 0.5104, 0.5884], ["O", 0.6979, 0.4217, 0.6532], ["O", 0.036, 0.8523, 0.9151], ["Sr", 0.3576, 0.4953, 0.9267], ["O", 0.6215, 0.3596, 0.9621], ["O", 0.2937, 0.6105, 0.5856], ["Sr", 0.0015, 0.3354, 0.9344], ["Sr", 0.2826, 0.2498, 0.6677], ["Sr", 0.9665, 0.5296, 0.6621], ["O", 0.3286, 0.1855, 0.5885], ["O", 0.2211, 0.492, 0.7427], ["Mg", 0.289, 0.5447, 0.6633], ["O", 0.9327, 0.4371, 0.7067], ["O", 0.5547, 0.969, 0.6402], ["Sr", 0.0325, 0.5481, 0.8794], ["Sr", 0.8267, 0.0261, 0.6177], ["O", 0.9318, 0.9703, 0.7364], ["Mg", 0.8425, 0.037, 0.7112], ["Sr", 0.6899, 0.2993, 0.9189], ["Sr", 0.6703, 0.3203, 0.8465], ["Mg", 0.0779, 0.3845, 0.7148], ["O", 0.7683, 0.0181, 0.7866], ["O", 0.8239, 0.6561, 0.7163], ["O", 0.171, 0.4348, 0.8978], ["O", 0.2879, 0.0729, 0.7393], ["O", 0.8862, 0.2086, 0.5864], ["O", 0.5415, 0.5478, 0.5874], ["Mg", 0.1666, 0.0752, 0.6134], ["Sr", 0.8943, 0.914, 0.8787], ["O", 0.4907, 0.9497, 0.965], ["Sr", 0.6372, 0.3233, 0.7783], ["O", 0.1142, 0.7458, 0.747], ["O", 0.9044, 0.3997, 0.7702], ["O", 0.8087, 0.0585, 0.6742], ["O", 0.7427, 0.5108, 0.8123], ["Mg", 0.5892, 0.9051, 0.6796], ["O", 0.901, 0.3051, 0.6383], ["O", 0.3097, 0.077, 0.6392], ["Sr", 0.9918, 0.6234, 0.7883], ["O", 0.435, 0.8504, 0.8162], ["O", 0.2935, 0.018, 0.8483], ["O", 0.51, 0.5638, 0.9657], ["O", 0.1191, 0.7336, 0.6907], ["O", 0.6479, 0.0795, 0.8983], ["Mg", 0.6577, 0.5472, 0.9476], ["O", 0.1821, 0.5416, 0.8048], ["O", 0.0884, 0.2331, 0.7835], ["O", 0.2234, 0.8477, 0.5883], ["O", 0.4226, 0.7187, 0.6782], ["O", 0.5395, 0.6048, 0.8423], ["O", 0.2126, 0.9357, 0.7981], ["O", 0.0011, 0.988, 0.5898], ["Mg", 0.0174, 0.6979, 0.9389], ["Sr", 0.2939, 0.4846, 0.8512], ["Sr", 0.525, 0.3815, 0.6172], ["Mg", 0.6593, 0.5875, 0.8903], ["Mg", 0.0904, 0.4093, 0.7744], ["Sr", 0.4463, 0.0453, 0.606], ["O", 0.718, 0.7566, 0.9145], ["Mg", 0.4549, 0.1601, 0.7175], ["Sr", 0.7187, 0.8285, 0.8181], ["Sr", 0.224, 0.1691, 0.8132], ["Sr", 0.6328, 0.521, 0.6876], ["Sr", 0.3042, 0.7293, 0.7191], ["Sr", 0.9205, 0.2001, 0.8231], ["O", 0.1762, 0.3347, 0.9632], ["O", 0.551, 0.4424, 0.9163], ["O", 0.1756, 0.8112, 0.963], ["Mg", 0.816, 0.1429, 0.879], ["Mg", 0.8889, 0.8432, 0.9374], ["O", 0.6458, 0.8971, 0.7174], ["Mg", 0.8376, 0.3363, 0.6042], ["Mg", 0.1415, 0.1483, 0.9482], ["O", 0.6464, 0.8745, 0.5871], ["O", 0.0527, 0.6789, 0.8354], ["Sr", 0.3097, 0.8678, 0.6608]]}, "definitions": "The barrier for holes is the channel's valence edge less the insulator's, and that for electrons is the insulator's conduction edge less the channel's. By our own rule, the glass's valence edge passes over one filled level for every 20 anions, which in oxides usually puts it 0.2 to 0.7 eV under the highest, and with nitrogen can put it further. Its conduction edge passes over up to as many empty levels that are spread over fewer than ten atoms.", "run_times": ["r²SCAN and HSE06 on the channel's crystal (4 atoms): 11 s on 16 vCPUs (Intel Xeon).", "melt, quench and vibrations of the glass with PET-MAD, 6 runs (116 atoms): 2,060 to 2,735 s each on 4 vCPUs (AMD EPYC).", "r²SCAN relaxation of the glass in the DFT code, 6 runs (116 atoms): 131 to 851 s each on 16 vCPUs (AMD EPYC).", "levels of the glass in the DFT code, once with HSE06 and twice with dielectric-dependent PBE0, 6 runs (116 atoms): 345 to 571 s each on 16 vCPUs (AMD EPYC, Intel Xeon).", "melt and quench of the insulator on the channel with PET-MAD, 10 runs (297 atoms): 733 to 1,614 s each on 16 vCPUs (AMD EPYC, Intel Xeon).", "r²SCAN relaxation of the stack in the DFT code, 10 runs (387 atoms): 489 to 1,126 s each on 16 vCPUs (AMD EPYC, Intel Xeon)."]}